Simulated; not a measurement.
{"formula": "TlBr", "space_group": "Pm-3m", "property": "the optical frequencies, with the atoms that move in each", "method": {"name": "lattice dynamics at Γ, starting from the crystal as relaxed in OFR2", "program": "VASP 6.6.1", "run_in": "OFR2", "as_run": ["VASP calculated the vibrations at Γ from displacements in OFR2, for the relaxed crystal."], "in_general": "The harmonic frequencies at the zone centre of the primitive cell are calculated in the ground state's own method and magnetic order, for a metal or an insulator. They leave out the longitudinal shift, anharmonicity and the rest of the zone, so they can't show that a crystal is stable. Against 15 or more crystals' measurements, r²SCAN's and HSE06's highest frequency was typically 2 or 3% off, more if soft. Our DFT code gives the force constants, or VASP the forces on displaced atoms, from which our own scripts take them. The scripts impose the crystal's symmetry and the acoustic sum rule, and find the modes."}, "notes": ["VASP calculated the vibrations at Γ from displacements in OFR2, for the relaxed crystal."], "structure": {"cell": {"a": 3.928}, "sites": [["Tl", "1a", 0, 0, 0], ["Br", "1b", 0.5, 0.5, 0.5]], "relaxed_in": "OFR2", "starting_structure": "a measured one from the Crystallography Open Database"}, "values": {"lowest_optical_vibration_at_Γ_in_cm⁻¹": 38, "highest_vibration_at_Γ_without_the_longitudinal_shift_in_cm⁻¹": 38}, "notes_on_the_results": {"notes": ["Optical vibrations at Γ in cm⁻¹: 38 (×3). Its kinetic energy is 72% Br and 28% Tl. In a polar crystal these are the transverse frequencies.", "Each element's frequency in cm⁻¹, if one of its atoms moved in every primitive cell, all in step, with the other atoms held, as a root mean square over sites and directions: Tl 20 and Br 32. That leaves out the forces between an atom and its own copies, the nearest 3.9 Å away, so an atom that moved alone could be far faster. The root mean square of all the frequencies at Γ, with the three acoustic ones as zero, is 27 cm⁻¹."]}, "run_times": {"this_calculation": ["VASP, OFR2 forces in one displaced cell for Γ phonons, 2 runs (2 atoms, 256 k-points): 30 to 35 s each on 16 vCPUs."]}}